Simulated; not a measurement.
{"formula": "NaSbTe2", "space_group": "R-3m", "property": "band gap", "method": {"name": "HSE06, without phonons or spin–orbit coupling, but for the values that name the coupling", "program": "dft", "known_error": "In our tests on 150 semiconductors to which it gave 1 to 4 eV, HSE06 missed the measured gap by 0.3 eV on average, and was up to about 1 eV too narrow in ionic ones."}, "notes": ["HSE06's band edges were sought on its k-mesh, at points where the ground state's bands lie at or near their edges, and where its own levels pointed to a narrower gap. So a place that symmetry doesn't fix is usually taken from those bands, and is only rough.", "The change that spin–orbit coupling makes to the gap is from HSE06 made self-consistent with it.", "In our tests on 16 gaps under 4 eV, HSE06 with the coupling was 0.2 eV narrower than measured on average, and it can be 1 eV narrower in an ionic crystal.", "Coordinates of k are in the reciprocal axes of the conventional cell."], "values": {"band_gap_eV": 1.17, "gap_type": "indirect", "valence_top_at": "near k = (0.1, 0.03, 1.22)", "conduction_bottom_at": "zone-boundary point k = (0, 0, 1.5)", "least_direct_gap_eV": 1.46, "least_direct_gap_at": "zone-boundary point k = (0, 0, 1.5)", "band_gap_with_spin_orbit_eV": 0.97, "least_direct_gap_with_spin_orbit_eV": 1.15}, "measured": ["Measured on NaSbTe2 (alloy, Fm-3m): band gap 0.47 eV."], "structure": {"cell": {"a": 4.373, "c": 22.466}, "sites": [["Na", "3a", 0, 0, 0], ["Sb", "3b", 0, 0, 0.5], ["Te", "6c", 0, 0, 0.2452]], "relaxed_in": "r²SCAN+rVV10", "starting_structure": "a calculated one from the Materials Project"}, "ground_state": {"method": "r²SCAN+rVV10", "program": "dft", "energy_above_hull_meV_per_atom": 0, "band_gap_eV": 0.98, "band_gap_with_spin_orbit_eV": 0.8, "magnetic_order": "none"}, "notes_on_the_results": {"notes": ["At their nearest, the two edges' k-points lie 0.22 Å⁻¹ apart."]}, "run_times": {"this_property": ["HSE06 single point with band energies, 2 runs (4 atoms): 4 s (32 k-points, bands at 2 k-points) and 14 s (108 k-points, bands at 8 k-points) on 16 vCPUs.", "HSE06+SOC single point with band energies (4 atoms, 32 k-points, bands at 2 k-points): 22 s on 16 vCPUs (AMD EPYC).", "Together these used 11 vCPU-minutes."]}}